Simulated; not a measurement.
{"formula": "CuMgMn4O8", "space_group": "P1", "property": "band gap", "method": {"name": "HSE06, without phonons or spin–orbit coupling", "program": "dft", "known_error": "In our tests on 44 magnetic insulators of 3d metals, HSE06 missed the measured gap, mostly an edge of absorption, by 0.7 eV on average, and was usually too wide."}, "notes": ["The least direct gap is taken within one spin.", "HSE06 can hold up moments and open a false gap in a compound that is really a metal, as many with one d electron or a mixed valence are.", "Coordinates of k are in the reciprocal axes of the conventional cell.", "The remaining notes are on the crystal's structure and ground state.", "r²SCAN binds monovalent Cu in oxides too weakly against divalent Cu and the metal, by about 0.1 eV for each Cu atom in our test against measurement. So it makes Cu₂O unstable against CuO and Cu, though the real one is stable.", "r²SCAN+U can choose the wrong magnetic order, or give one to a crystal that really has none.", "With a U, an order of the d orbitals can distort a crystal far more than it really does."], "caution": "The crystal's structure or ground state is in some doubt; see the notes after the results.", "structure": {"cell": {"a": 5.763, "b": 5.767, "c": 6.073, "alpha": 118.2, "beta": 117.16, "gamma": 90.84}, "sites": [["Cu", "1a", 0, 0, 0], ["Mg", "1a", 0.608, 0.363, 0.2258], ["Mn", "1a", 0.3888, 0.6358, 0.7724], ["Mn", "1a", 0.5002, 0.9996, 0.5], ["Mn", "1a", 0.9979, 0.9997, 0.4997], ["Mn", "1a", 0.9997, 0.4976, 0.9997], ["O", "1a", 0.2106, 0.2489, 0.985], ["O", "1a", 0.2469, 0.7738, 0.4957], ["O", "1a", 0.2585, 0.2225, 0.5099], ["O", "1a", 0.2706, 0.7827, 0.0725], ["O", "1a", 0.7265, 0.2183, 0.93], ["O", "1a", 0.7365, 0.7702, 0.4819], ["O", "1a", 0.7481, 0.2255, 0.4967], ["O", "1a", 0.7925, 0.7516, 0.0166]], "relaxed_in": "r²SCAN+U (U = 1.7 eV on Mn)", "starting_structure": "a calculated one from the Materials Project"}, "values": {"band_gap_eV": 1.69, "gap_type": "indirect", "valence_top_at": "zone-boundary point k = (0.5, 0, −0.5)", "conduction_bottom_at": "zone-boundary point k = (0, 0, 0.5)", "least_direct_gap_eV": 2.06, "least_direct_gap_at": "zone-boundary point k = (0.5, 0.5, −0.5)", "sizes_of_the_largest_moments_within_atomic_spheres_μB": {"Mn": 3.96, "Cu": 0.73, "O": 0.1}}, "ground_state": {"method": "r²SCAN+U", "program": "dft", "energy_above_hull_meV_per_atom": 42, "band_gap_eV": 0.33, "magnetic_order": "ferrimagnetic"}, "notes_on_the_results": {"notes": ["Both edges belong to the majority spin.", "The remaining notes are on the crystal's structure and ground state.", "The crystal's relaxation began in space group Cm with 14 atoms in the primitive cell, and didn't keep that symmetry.", "Against the structure on which the magnetic orders were first compared, the lowest one's relaxation strains the crystal by up to 1.3% and shifts atoms by up to 0.15 Å."]}, "run_times": {"this_property": ["HSE06 single point with band energies (14 atoms, 48 k-points, bands at 6 k-points, spin-polarised): 50 s on 16 vCPUs (AMD EPYC)."]}}